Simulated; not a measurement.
{"formula": "BaCaNiF7", "space_group": "P2_1/c", "property": "relaxed structure and formation energy", "method": {"name": "r²SCAN+U (U = 2.4 eV on Ni)", "program": "dft", "known_error": "On oxides and halides with a U in our tests, it missed measured formation enthalpies by 0.03 eV per atom and volumes by 1% on average. Its competing phases and elements may have used any of our builds. Put on one zero, their energies agreed within 0.13 meV per atom in nine of ten, but about one magnetic run in fifty ended in another state."}, "notes": ["A learned potential took the relaxation's first steps, and DFT finished it. No distortion of lower symmetry was looked for, except any that an order of spins or orbitals brings, so the crystal may be unstable against one.", "The hull is built from a list of measured and predicted phases of these elements, in the same method. Most of those were relaxed by a learned potential and then loosely by DFT, which in a few left the potential's cell as it was.", "The energies of the metals with a U, and of O₂, F₂ and Cl₂, each have a shift that is fitted to measured formation enthalpies.", "In our tests on fluorides of Cr and Co, the method favoured the metal's higher valence by about 0.2 eV per metal atom, which bears on the energy above the hull.", "A label such as F1 counts that element's sites, in the structure's order.", "The formation energy is relative to bcc Ba, fcc Ca, Ni's fitted energy and F₂'s fitted energy.", "In our tests on five chlorides and bromides, the gap in r²SCAN with a U was up to 1.5 eV too narrow. We have tested no fluoride, whose gap may be several eV too narrow.", "r²SCAN+U can choose the wrong magnetic order, or give one to a crystal that really has none."], "caution": "Some of these results are doubtful; see the notes after them.", "structure": {"cell": {"a": 5.556, "b": 10.859, "c": 9.206, "beta": 93.34}, "sites": [["Ba", "4e", 0.2237, 0.1565, 0.475], ["Ca", "4e", 0.2312, 0.575, 0.3677], ["Ni", "4e", 0.3064, 0.6584, 0.7017], ["F", "4e", 0.0256, 0.7429, 0.7839], ["F", "4e", 0.1247, 0.5227, 0.1433], ["F", "4e", 0.132, 0.5304, 0.613], ["F", "4e", 0.2347, 0.7448, 0.5407], ["F", "4e", 0.3878, 0.5639, 0.855], ["F", "4e", 0.4188, 0.1044, 0.9118], ["F", "4e", 0.5027, 0.7138, 0.2788]], "relaxed_in": "r²SCAN+U (U = 2.4 eV on Ni)", "before_relaxation": {"source": "a calculated one from the Alexandria database", "space_group": "P2_1/c", "cell": {"a": 5.621, "b": 10.94, "c": 9.535, "beta": 92.43}, "sites": [["Ba", "4e", 0.2305, 0.154, 0.4775], ["Ca", "4e", 0.2215, 0.5727, 0.3615], ["Ni", "4e", 0.3038, 0.6536, 0.6999], ["F", "4e", 0.0301, 0.7326, 0.7712], ["F", "4e", 0.1125, 0.5251, 0.1427], ["F", "4e", 0.1482, 0.5134, 0.6118], ["F", "4e", 0.2175, 0.7331, 0.5268], ["F", "4e", 0.3998, 0.5588, 0.8557], ["F", "4e", 0.4152, 0.1082, 0.9011], ["F", "4e", 0.4949, 0.7086, 0.2719]]}}, "values": {"formation_energy_eV_per_atom": -3.309, "energy_above_hull_meV_per_atom": 40, "band_gap_eV": 1.49, "gap_is_direct": true, "least_direct_gap_eV": 1.49, "density_g_per_cm3": 4.42, "volume_Å3_per_atom": 13.86, "magnetic_order": "antiferromagnetic", "kind_of_order_is_decided_in_this_method": false, "net_moment_μB_per_formula_unit": 0.0, "dimensions_of_bonding": 3, "is_polar": false, "nearest_neighbours_Å": {"Ni–F": 1.78, "Ca–F": 2.19, "Ba–F": 2.57}, "neighbours": {"Ba": "11 F at 2.57 to 3.21 Å", "Ca": "8 F (7 at 2.19 to 2.44 and 1 at 2.75 Å)", "Ni": "6 F at 1.78 to 2.00 Å [NiF₆ octahedron, uneven bonds, angles 82 to 98°]", "F1 and F7": "1 Ni at 1.88 to 2.00 Å, 1 Ca at 2.32 to 2.39 Å and 2 Ba at 2.84 to 3.00 Å", "F2": "1 Ca at 2.19 Å and 2 Ba at 2.57 and 2.61 Å", "F3": "1 Ni at 1.86 Å and 2 Ca at 2.34 and 2.41 Å", "F4": "1 Ni at 1.78 Å, 1 Ca at 2.44 Å and 2 Ba at 2.76 and 3.21 Å", "F5": "1 Ni at 1.78 Å and 2 Ba at 2.78 and 2.81 Å", "F6": "1 Ni at 1.99 Å, 2 Ca at 2.23 and 2.75 Å and 1 Ba at 2.89 Å"}, "shortest_distances_of_other_pairs_Å": {"Ca–Ni": 3.21, "Ba–Ni": 3.74, "Ca–Ca": 3.99}, "lowest_mixture_of_other_formulas": [{"formula": "BaNiF5", "space_group": "P2_12_12_1", "share_of_atoms": 0.7, "formation_energy_eV_per_atom": -2.958, "structure_is_by_analogy": true}, {"formula": "CaF2", "space_group": "Fm-3m", "share_of_atoms": 0.3, "formation_energy_eV_per_atom": -4.259, "structure_is_from": "the Materials Project"}], "energy_above_that_mixture_meV_per_atom": 40}, "notes_on_the_results": {"notes": ["The lowest orders that were compared lie within 1 meV per magnetic atom of each other, so in this method the crystal would order only below about 10 K, if at all, unless other pairs of spins couple more strongly.", "Through its 11 F, Ba shares faces with 1 Ca and 1 Ni, edges with 4 Ba, 2 Ca and 2 Ni, and corners with 2 Ba, 3 Ca and 2 Ni. Through its 8 F, Ca shares faces with 1 Ba and 1 Ni, edges with 2 Ba, 2 Ca and 1 Ni, and corners with 3 Ba and 2 Ni. Through its 6 F, Ni shares faces with 1 Ba and 1 Ca, edges with 2 Ba and 1 Ca, and corners with 2 Ba and 2 Ca.", "No other structure of this formula was found to lie lower.", "The magnetic order is undecided, since the lowest states are too close to rank with confidence.", "Occupations of the d shells' natural orbitals, out of 1 for each spin, with U = 2.4 eV on Ni: Ni, majority 1.00 × 4, 0.46 and minority 1.00 × 3, 0.31, 0.20.", "The electrons with a U may settle in several states, and this is the lowest that a search found in this cell.", "The band gap is direct, at the zone-boundary point k = (0, 0.5, 0). The valence bands are as high at a point near k = (0.08, 0.33, 0.33), to within 0.01 eV. Here k is in the reciprocal axes of the conventional cell."]}, "run_times": {"relaxation_and_ground_state": ["The learned potential PET-OMat, first guess at the structure, which DFT may not use (40 atoms): 13 s on 4 vCPUs (AMD EPYC).", "r²SCAN+U single point, 24 runs (spin-polarised): from 9 s (40 atoms, 12 k-points, light settings) to 2.2 min (40 atoms, 72 k-points) on 16 vCPUs, summing to 11 min.", "r²SCAN+U single point (40 atoms, 12 k-points, light settings): 16 s on 4 vCPUs (Intel Xeon).", "r²SCAN+U search for the lowest filling of the orbitals, 3 runs (40 atoms, 4 k-points, spin-polarised, light settings): 72 s to 28 min each on 4 vCPUs (Intel Xeon), summing to 42 min.", "r²SCAN+U relaxation (40 atoms, 45 k-points, spin-polarised, 9 steps): 69 s on 16 vCPUs (AMD EPYC).", "r²SCAN+U single point with band energies, 2 runs (40 atoms, 72 k-points, spin-polarised): 81 s (bands at 53 k-points) and 1.8 min (bands at 106 k-points) on 16 vCPUs (AMD EPYC).", "Together these used 7.0 vCPU-hours."]}}